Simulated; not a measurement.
{"formula": "Fe2As", "space_group": "P4/nmm", "property": "magnetocrystalline anisotropy and orbital moments", "method": {"name": "r²SCAN with spin–orbit coupling, in the projected form, by second variation, summed by tetrahedra", "program": "dft", "known_error": "On 20 ferromagnetic metals in our tests, given their measured structures and orders, it had the measured easy direction for 16 and the anisotropy constant within a factor of two for 10, but another order can reverse its sign. r²SCAN has no unique form for spins that can tilt. On 60 random magnets with small cells, in the DFT code but with smearing, older PAW data and coarser k-meshes, the spin–orbit part in its multicollinear form, which we trust less, differed from the projected form's by a median of 21%, and had the other sign for 6. In the projected form, second variation came within 10% of self-consistent runs for 56 of the 58 of those that had both."}, "notes": ["These values belong to the calculated collinear order, which may well not be the real one, and another order would have others.", "In the calculated order, spins are parallel out to 2.71 Å, and opposed in all of the Fe2–Fe2 pairs at 3.70 Å and in none of the Fe1–Fe1 pairs at 3.83 Å. An element's sites are numbered as they come in the structure. The real crystal's pattern can be another.", "The anisotropy is for 0 K, and includes the dipolar energy. We haven't tested the orbital moments against measurements.", "The remaining notes are on the crystal's structure and ground state.", "r²SCAN puts the magnetic metals Cr, Fe and Co too low in energy beside many of their compounds, so one that has been made can seem unstable, most of all where that element is among its competing phases.", "r²SCAN can give a metal moments that are too large, or that the real one lacks, and can choose the wrong order."], "caution": "The crystal's structure or ground state is in some doubt; see the notes after the results.", "values": {"anisotropy_constant_MJ_per_m3": -1.13, "anisotropy_energy_meV_per_magnetic_atom": -0.15, "easy_plane_at_right_angles_to": "c", "direction_is_clear_of_the_k_point_error": true, "orbital_moments_μB": {"spins along c": {"Fe1": 0.059, "Fe2": 0.065}, "spins along a": {"Fe1": 0.065, "Fe2": 0.062}}}, "structure": {"origin_choice": 2, "cell": {"a": 3.83, "c": 5.72}, "sites": [["Fe", "2a", 0.75, 0.25, 0], ["Fe", "2c", 0.25, 0.25, 0.2792], ["As", "2c", 0.25, 0.25, 0.7185]], "relaxed_in": "r²SCAN", "starting_structure": "a measured one from the Crystallography Open Database"}, "measured": ["The measured direction of the moments is along a, at 4 K, by torque magnetometry, on a single crystal (Yang et al., arXiv:2006.04192, 2020).", "A measured direction is that of the real order, which may not be the calculated one, and can change with temperature."], "ground_state": {"method": "r²SCAN", "program": "dft", "energy_above_hull_meV_per_atom": 42, "magnetic_order": "antiferromagnetic"}, "notes_on_the_results": {"notes": ["Spin–orbit coupling is added to the collinear state by second variation. In r²SCAN the spin moments within atomic spheres are Fe1 ±2.60, Fe2 ±2.94 μB.", "The spins lie in the plane at right angles to c. Along c they cost 0.148 meV per magnetic atom more, so K = −1.13 MJ/m³, to within about 0.02 from the k-points and how they are summed.", "In meV per magnetic atom, the energy along a less that along c is made of −0.024 from spin–orbit coupling in second variation with smearing, −0.002 from removing the smearing and −0.123 from the dipolar fields between the atoms (without a sample's shape). Half the change in each element's spin–orbit energy is Fe +0.032, As −0.056. That splits what two elements cause together equally between them, and would add up to the first part if second order were exact.", "Orbital moments are means over a site's atoms, projected on orthogonalised (Löwdin) atomic orbitals, in second variation, and positive where parallel to the atom's spin.", "The dipolar part is summed over the spin density of the run without spin–orbit coupling. It leaves out each atom's field on itself, taking an atom to be all the points that lie nearest to it.", "In its projected form, r²SCAN sees the spin density only along the direction that is being tested, so a tilt of the spins away from that direction has no exchange field.", "The finest k-mesh has 2,304 points. The directions' energies are summed on it by tetrahedra, which have no smearing but converge more slowly with the k-mesh. The density, the spin and orbital moments and the elements' shares have a Gaussian smearing of 0.1 eV. The PAW data and the cutoff, of 561 eV, are the defaults of the DFT code.", "The remaining notes are on the crystal's structure and ground state.", "Its volume ends 7% larger than in the measured structure from which it began, which is beyond the usual error.", "Learned potentials relaxed some other structures of this formula and put them higher, and DFT didn't calculate them, so one may still be lower."]}, "run_times": {"this_property": ["r²SCAN single point (12 atoms, 288 k-points, spin-polarised): 55 s on 4 vCPUs (Intel Xeon).", "NumPy and SciPy, dipolar sum over the spin density: 12 s on 4 vCPUs (Intel Xeon).", "r²SCAN single point with force-theorem magnetic anisotropy, continued from the converged state (12 atoms, 288 k-points, 2,304-point k-mesh for the non-self-consistent bands, spin-polarised): 10 min on 4 vCPUs (Intel Xeon).", "Together these used 46 vCPU-minutes."]}}